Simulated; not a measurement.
{"fragment": "HCO", "formula": "CHO", "covered_by": "(Cp)*, 4 in the cell, or 2.4 a nm²", "abbreviations": {"Cp": "cyclopentadienyl, C5H5"}, "face": "Mo(321)", "about": "Part of a network of reactions for the thermal atomic layer deposition of Mo on itself. The slab was cut from the crystal at rev-vdW-DF2's lattice (a = 3.149 Å), and is 8.2 Å thick, with its lowest 45% of atoms held. It has narrow (110) terraces, between close-packed steps. In rev-vdW-DF2's tests of this slab with Cl, CO and an adatom, a finer k-mesh than the energies' moved an energy of adsorption by up to 0.02 eV (0.9%), a wider cell (where the site was the same) by 0.010 eV (0.5%), and more held layers by 0.007 eV (0.4%), where the percentages are of those energies' mean size.", "method": "Plane-wave PAW DFT in our DFT code. rev-vdW-DF2 made the structures and vibrations, from starts that learned potentials proposed, and r²SCAN+rVV10, optB88-vdW and RPBE are single points on those structures. optB88-vdW is close kin to rev-vdW-DF2, so their agreement shows little. RPBE has no dispersion, so it binds large fragments too weakly, to the slab and to each other. A star marks what is adsorbed. Energies are electronic, with no zero-point energy unless they say so. PET-MAD ran with D3 dispersion. The slab is Mo99, with its lowest 45 atoms held, in a cell of 1.67 nm² by 25 Å, with a dipole correction. Its k-mesh is 2×2 shifted for structures and 2×2 shifted for energies, which are extrapolated from a Gaussian smearing of 0.2 eV. Each energy had a search for lower electronic states. rev-vdW-DF2's also tested for a magnet, and the other methods have spin only where it found one. In a bond or a structure the slab's atoms are marked (s) and the layer's (l), and z is from the slab's highest atom under the layer alone. Atoms count as bonded within 1.22 times the sum of their covalent radii plus 0.1 Å, and hollows of different stacking aren't told apart. Wavenumbers are with the slab held still, so by the reduced mass the stretch of a bond to one of its atoms is too low, by up to about half where that atom is much the lighter. The layer is held still too, so the stretch of a heavy atom's bond to one of its light atoms can be several times too low. The layer's copies are spectators, and whatever the equation names is added to them. Every structure has that same count, which stay whole on the slab but are arranged anew, and its energy is taken against the layer alone, as its own search arranged it, which needn't be the lowest way. What is added can squeeze the spectators into the rest of a small cell, which can cost more than on a wide face at this coverage. Only a metal atom that is added, bare or in a complex, may bond to spectators, and not if one of its ligands is their like. Any other bond to one counts as another species, and so as another step. Whether such a layer would form, or last at a process's temperature, isn't tested here.", "the_layer_alone_in_rev-vdW-DF2": {"copies_by_their_bonds": {"C to 1 Mo; C to 2 Mo (×4)": 2, "C to 1 Mo (×4); C to 2 Mo": 2}}, "known_errors": ["Against 9 binding energies of H, O and small molecules on Ru, Rh and Ir, derived from measurements, the mean absolute error was 0.33 eV (29% of the mean size) in rev-vdW-DF2, 0.49 (43%) in r²SCAN+rVV10, 0.33 (29%) in optB88-vdW and 0.29 (25%) in RPBE. In rev-vdW-DF2, all of them were too strong. RPBE's error is mostly that of NH₃ and two alkanes, which it binds too weakly or not at all. In rev-vdW-DF2, 7 differences between them of over 0.2 eV (0.61 on average) were 25% off, and 100% had the right sign. So rev-vdW-DF2 missed our pass mark (0.2 eV and 25%, with differences under 50% off and 85% right in sign). Trends between faces are barely tested. No measured case had a halogen, a precursor or a large ligand, or was on Mo or a compound.", "That check is of clean faces. Among spectators only two values were checked, water's binding among O on Ru and CO's barrier to burning among O on Rh (with 0.44 of a layer, against the measured 0.5), and the mean absolute error was 0.18 eV (20% of the mean size) in rev-vdW-DF2, 0.33 (37%) in r²SCAN+rVV10, 0.18 (21%) in optB88-vdW and 0.27 (30%) in RPBE. These are too few for a pass.", "A lower arrangement may exist. A fragment that is no step's reactant has seldom had such a start.", "Of 161 random states and tops on covered faces, a search twice as long from another seed found one lower by over 0.1 eV for 29 (18%), by 1.12 eV at most, and only a higher one for 25. It found one for 1 of the 2 that had none.", "In 14 random cases with no spin in the narrower cells, VASP's r²SCAN+rVV10 gave the saddles' heights over their two ends within 0.008 eV of this program's on average (1.0% of their mean size), and 0.04 eV at worst."], "search": "The learned potential PET-MAD relaxed 65 starts, and then 32 changes to the lowest. Some were set aside, as it broke up (6 starts); it bonded to a spectator (3 starts); a spectator broke up (1 start). Another learned potential relaxed the lowest again. DFT relaxed 4 of the proposed structures.", "reaction": "CH4(g) + H2O(g) → HCO* + 2.5 H2(g)", "its_energy_eV": {"covered": {"rev-vdW-DF2": 0.33, "r²SCAN+rVV10": 0.37, "optB88-vdW": 0.26, "RPBE": 1.13, "range": "0.87 eV, 167% of their mean size (0.11 eV without RPBE)", "signs": "agree"}, "clean": {"rev-vdW-DF2": 0.19, "r²SCAN+rVV10": 0.21, "optB88-vdW": 0.16, "RPBE": 0.89}}, "rise_from_the_clean_face_eV": {"rev-vdW-DF2": 0.14, "r²SCAN+rVV10": 0.15, "optB88-vdW": 0.11, "RPBE": 0.24, "range": "0.13 eV, 81% of their mean size (0.04 eV without RPBE)", "signs": "agree"}, "in_rev-vdW-DF2": {"bonded": "C to 2 Mo; O to 2 Mo", "bonded_on_the_clean_face": "C to 3 Mo; O to 2 Mo", "bonds_to_the_slab_Å": {"C1–Mo(s)": [2.09, 2.35], "O3–Mo(s)": [2.11, 2.18]}, "own_bonds_Å": {"C1–H2": 1.11, "C1–O3": 1.42}, "bader_charge_e": -1.19, "bader_charges_e": {"C1": -0.12, "H2": 0.01, "O3": -1.07}, "work_function_eV": {"the_layer_alone": 3.48, "with_it": 3.53}, "wavenumbers_cm-1": "148 255 309 412 507 660 888 1168 2870", "to_the_nearest_spectators_Å": ["H2–H(l) 2.11", "O3–H(l) 2.69", "H2–H(l) 3.32"], "structure_Å": "C1 0.00 0.00 0.83; H2 0.71 -0.33 1.62; O3 -0.89 0.98 1.33; Mo(s) -0.42 -0.90 -1.01; Mo(s) -0.01 2.09 -0.23; Mo(s) -2.43 0.81 -0.20; H(l) 1.45 1.50 2.37; H(l) -3.45 1.47 2.00; H(l) 0.79 -3.64 1.66"}, "notes": ["Some of the clean face's values are from a cell of another width."], "run_times": ["a search for a fragment's layers with the learned potential PET-MAD (189 atoms): 6,942 s on 16 vCPUs (AMD EPYC).", "anneals by molecular dynamics, and relaxations with a learned potential, and not DFT (139 atoms): 116 s on one shared H100.", "relaxations with a learned potential, and not DFT, 2 runs (139 to 142 atoms): 2 s each on one shared H100.", "rev-vdW-DF2 relaxation of a slab in our DFT code, 9 runs (139 to 142 atoms): 289 to 945 s each on 16 vCPUs (AMD EPYC, Intel Xeon).", "rev-vdW-DF2 single point on a slab in our DFT code, with a search for lower electronic states, 6 runs (139 to 142 atoms): 58 to 1,905 s each on 16 vCPUs (AMD EPYC, Intel Xeon).", "a search for a fragment's poses with the learned potential PET-MAD (102 atoms): 232 s on 16 vCPUs (AMD EPYC).", "a search for a fragment's poses among spectators with the learned potential PET-MAD (142 atoms): 847 s on 16 vCPUs (Intel Xeon).", "r²SCAN+rVV10 single point on a slab in our DFT code, with a search for lower electronic states, 3 runs (139 to 142 atoms): 254 to 346 s each on 16 vCPUs (AMD EPYC).", "optB88-vdW single point on a slab in our DFT code, with a search for lower electronic states, 3 runs (139 to 142 atoms): 71 to 95 s each on 16 vCPUs (AMD EPYC, Intel Xeon).", "RPBE single point on a slab in our DFT code, with a search for lower electronic states, 3 runs (139 to 142 atoms): 71 to 119 s each on 16 vCPUs (AMD EPYC, Intel Xeon).", "rev-vdW-DF2 force constants of an adsorbate by finite differences in our DFT code (142 atoms): 738 s on 16 vCPUs (AMD EPYC)."]}